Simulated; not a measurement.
{"material": "amorphous SiO₂/largely crystalline HfO₂ with an oxide layer of 50% Ge and 50% Rb, at 3.6×10¹⁴ cations/cm²", "family": "thinner and thicker dipole layers between amorphous silica and largely crystalline hafnia", "design": {"dopant": "Rb", "codopant": "Ge", "share": 50, "cations": 4}, "added_cations_1e14_per_cm2": {"Ge": 1.81, "Rb": 1.81}, "method": "Learned potentials made this structure. NEP89 quenched the two films, and PET-MAD relaxed them, and then, with every mass set to 25 u, melted the middle of the stack at 5000 K, held it at 3200 K for 4.5 ps, cooled it to 1400 K in 9 ps and then to 100 K, and relaxed it. r²SCAN at 500 eV (PAW, Γ point, dipole correction) then relaxed it for up to 12 steps, towards 0.12 eV/Å. Atoms tagged 0 stayed where the potentials put them, and those tagged 2 moved as one body. The undoped stacks' and crystalline oxides' values were calculated beforehand in the DFT code, with the same PAW files. A threshold shift is the vacuum step of a blank, which is the same stack with a layer of HfO₂, less this stack's. The blank's layer has as many cations as this one. What HSE06 adds to the blank is taken from a blank with eight. No cell was tested for whether bonds still join the silica to the hafnia.", "check_against_measurements": "At this dose the method failed its check. With La, Al and Y, mean shifts from the blank were 0.165 V off, where predicting no shift gives 0.166, though the three came out in the measured order. From the stack with no layer, which wasn't the check's zero, they were 0.05 V off. The measured values were interpolated or scaled from other doses, and the other elements and quantities are unchecked at this one. No measured shift was compared for Ge. No measured shift was compared for Rb.", "limits": "There is no silicon channel, gate metal or fixed charge, and the layer was put at the interface by hand. The potentials have no explicit long-range electrostatics. PET-MAD's energies favour large dipoles more than r²SCAN's do, so it probably exaggerates differences between layers. The slab's free faces can set its gap. The melt's height is fixed by an assumed volume for each oxide, which the added thickness mostly repeats.", "note": "This is one small glass. Its step scatters from glass to glass by 0.6 to 1.2 V, depending on the layer, so only the mean of many is a prediction. A state's shares are as the DFT code divides it among the atoms, and another division would give other shares.", "zero_of_the_shifts": "The blank only adds HfO₂ to HfO₂, which should shift nothing, yet its vacuum step lies 0.21 ± 0.05 V from that of the stack with no layer, for an unknown cause. So the zero of these shifts is unsure by about that much, and those from the blank were mostly more negative than the measured ones.", "threshold_shift_of_all_cells_V": {"mean": -0.811, "standard_error": 0.086, "cells": 125, "mean_from_the_stack_with_no_layer": -0.596}, "r2SCAN": {"vacuum_step_hafnia_less_silica_eV": -1.115, "slab_gap_eV": 3.791, "highest_filled_state_shares": {"O": 0.93, "Si": 0.0, "Hf": 0.07, "Ge": 0.0, "Rb": 0.0}, "lowest_empty_state_shares": {"O": 0.4, "Si": 0.0, "Hf": 0.58, "Ge": 0.01, "Rb": 0.0}, "threshold_shift_V": -0.24, "largest_force_left_eV_per_angstrom": 0.061, "dopants": {"Ge": {"effective_coordination_number": 4.43, "oxygen_bond_angstrom": 1.811, "share_of_its_oxygens_on_Si": 0.22, "share_of_its_oxygens_on_Hf": 0.78}, "Rb": {"effective_coordination_number": 6.25, "oxygen_bond_angstrom": 3.049, "share_of_its_oxygens_on_Si": 0.45, "share_of_its_oxygens_on_Hf": 0.73}}, "Si_O_Si_bridges": 44, "oxygens_on_one_Si": 8, "O_O_bonds": 0}, "structure_from_the_learned_potentials": {"cell_angstrom": [10.5, 10.5, 28.0], "elements": "O O O O O O Si Si O Si Si O Si Si O O O Si O O O O O Si O Si O O O O O O Si O O Si Si Si O Si O O O O Si O O O Si O O Si Si Si O Si O O O Si O Si O O O Si O O O Si O O O Hf O Hf O O Hf O O O O O Hf Hf O O O O O O Hf O Hf O O O O Hf O O O O O O Hf Hf Hf Hf O O Hf O O O Hf Hf O O O Hf O O O Hf Hf Hf O Hf O O O Hf Hf O O Hf O O O O O Hf O O Ge O Ge O O Rb Rb", "tags": "010010110101110000001111100001100101110110010101000011100010001111111111211221122212122212112112111122211112121122222122212122222121121112112111111111111", "positions_angstrom": [[6.141, 8.973, 7.472], [10.403, 3.166, 12.081], [9.391, 1.949, 9.232], [10.166, 5.298, 6.426], [0.878, 7.654, 9.97], [6.963, 2.756, 8.585], [8.323, 3.188, 9.412], [1.85, 0.783, 14.416], [1.742, 6.793, 5.654], [4.751, 8.687, 10.51], [8.683, 5.002, 7.032], [9.408, 0.293, 11.355], [8.829, 3.166, 12.523], [3.095, 0.463, 11.698], [5.403, 3.307, 6.627], [3.148, 7.397, 7.831], [1.824, 9.548, 8.155], [3.17, 6.574, 6.426], [3.683, 3.306, 8.605], [4.172, 9.455, 9.221], [6.373, 8.6, 10.619], [8.523, 2.003, 13.707], [8.814, 7.342, 10.789], [3.394, 3.297, 10.211], [4.301, 7.096, 10.471], [0.199, 6.823, 6.176], [8.494, 9.266, 6.748], [4.538, 7.1, 5.698], [6.724, 8.22, 5.177], [3.057, 0.869, 13.274], [0.202, 4.567, 15.082], [7.877, 6.436, 6.811], [0.592, 8.653, 8.742], [1.909, 3.877, 10.541], [10.077, 9.801, 9.225], [9.075, 0.419, 9.73], [10.393, 7.273, 11.197], [7.786, 8.335, 14.224], [7.638, 0.006, 8.986], [7.275, 7.399, 11.281], [3.579, 1.795, 10.854], [3.407, 5.007, 6.678], [8.854, 4.558, 8.606], [0.323, 5.79, 11.661], [5.357, 8.448, 6.115], [8.452, 4.557, 13.203], [4.016, 9.436, 6.457], [1.596, 0.008, 11.237], [8.147, 7.855, 5.966], [7.968, 3.675, 6.347], [6.979, 1.038, 6.639], [7.304, 10.127, 7.46], [1.607, 3.879, 14.658], [5.152, 5.717, 10.117], [8.456, 9.791, 13.922], [4.506, 4.257, 7.593], [0.11, 7.644, 7.578], [5.345, 5.358, 8.507], [7.13, 7.659, 12.869], [3.329, 9.028, 7.906], [9.567, 7.525, 5.198], [6.842, 2.643, 6.975], [8.04, 3.161, 11.037], [0.578, 0.124, 13.596], [4.126, 9.67, 11.664], [0.239, 10.115, 12.096], [4.455, 4.41, 10.812], [7.547, 0.702, 16.344], [6.595, 5.99, 10.81], [1.017, 4.323, 11.827], [0.103, 8.494, 12.245], [2.478, 0.058, 15.714], [10.24, 3.708, 22.821], [3.248, 9.528, 17.345], [8.87, 7.233, 14.692], [10.239, 10.399, 21.296], [4.989, 9.28, 21.009], [6.871, 5.444, 19.088], [6.61, 4.235, 17.427], [4.988, 6.558, 20.81], [4.99, 4.029, 21.0], [6.737, 3.709, 22.819], [4.992, 3.039, 17.148], [8.489, 9.284, 21.003], [4.943, 1.653, 18.641], [6.739, 5.147, 21.29], [10.241, 6.515, 22.761], [10.237, 1.265, 22.773], [6.706, 2.699, 18.95], [1.488, 9.279, 21.004], [10.34, 5.389, 19.19], [3.255, 5.492, 19.242], [1.488, 7.806, 22.393], [2.957, 0.278, 18.956], [4.886, 6.917, 18.698], [8.49, 4.034, 21.007], [1.88, 5.889, 17.15], [8.618, 3.152, 17.295], [2.998, 4.162, 15.425], [6.537, 9.38, 17.149], [4.997, 1.308, 20.812], [8.489, 6.561, 20.807], [3.236, 8.955, 22.823], [6.867, 0.143, 19.031], [8.998, 5.597, 17.179], [1.456, 8.541, 17.165], [3.161, 4.37, 17.432], [1.489, 2.56, 22.398], [8.835, 5.306, 15.017], [4.988, 7.808, 22.396], [10.219, 7.954, 18.964], [10.06, 2.735, 19.255], [10.241, 5.145, 21.29], [3.24, 6.512, 22.765], [1.493, 6.556, 20.807], [10.237, 8.956, 22.82], [3.239, 10.393, 21.295], [8.48, 6.94, 18.673], [6.738, 6.515, 22.764], [6.739, 8.957, 22.822], [8.49, 1.314, 20.812], [1.391, 1.843, 18.849], [1.491, 4.027, 21.003], [7.006, 4.691, 15.55], [3.24, 3.706, 22.82], [3.24, 5.145, 21.29], [8.488, 7.811, 22.392], [4.99, 2.561, 22.394], [3.242, 1.264, 22.764], [8.344, 1.596, 18.666], [1.485, 1.307, 20.815], [6.657, 7.951, 18.719], [4.931, 5.539, 17.258], [6.739, 10.399, 21.297], [10.227, 9.421, 17.402], [10.282, 0.261, 18.912], [4.942, 0.272, 17.201], [8.489, 2.561, 22.398], [3.224, 8.091, 18.981], [1.379, 2.278, 14.727], [6.743, 1.266, 22.772], [1.113, 3.384, 17.476], [3.181, 2.778, 18.866], [1.543, 6.954, 18.705], [10.092, 0.41, 16.021], [8.488, 8.538, 17.207], [8.712, 0.698, 14.962], [1.98, 4.357, 13.12], [10.024, 4.12, 17.953], [4.759, 8.253, 17.029], [6.595, 8.59, 15.267], [5.344, 2.182, 14.526], [4.707, 6.451, 14.544]]}, "structure_after_r2SCAN": {"cell_angstrom": [10.5, 10.5, 28.0], "elements": "O O O O O O Si Si O Si Si O Si Si O O O Si O O O O O Si O Si O O O O O O Si O O Si Si Si O Si O O O O Si O O O Si O O Si Si Si O Si O O O Si O Si O O O Si O O O Si O O O Hf O Hf O O Hf O O O O O Hf Hf O O O O O O Hf O Hf O O O O Hf O O O O O O Hf Hf Hf Hf O O Hf O O O Hf Hf O O O Hf O O O Hf Hf Hf O Hf O O O Hf Hf O O Hf O O O O O Hf O O Ge O Ge O O Rb Rb", "tags": "010010110101110000001111100001100101110110010101000011100010001111111111211221122212122212112112111122211112121122222122212122222121121112112111111111111", "positions_angstrom": [[6.141, 8.973, 7.472], [10.328, 3.299, 12.002], [9.391, 1.949, 9.232], [10.166, 5.298, 6.426], [0.884, 7.7, 9.989], [6.963, 2.756, 8.585], [8.322, 3.193, 9.391], [1.729, 1.041, 14.33], [1.742, 6.793, 5.654], [4.716, 8.717, 10.528], [8.683, 5.002, 7.032], [9.367, 0.327, 11.333], [8.756, 3.384, 12.441], [3.05, 0.52, 11.686], [5.403, 3.307, 6.627], [3.148, 7.397, 7.831], [1.824, 9.548, 8.155], [3.17, 6.574, 6.426], [3.683, 3.306, 8.605], [4.172, 9.455, 9.221], [6.333, 8.657, 10.567], [8.386, 2.263, 13.61], [8.776, 7.459, 10.761], [3.359, 3.338, 10.195], [4.269, 7.122, 10.488], [0.199, 6.823, 6.176], [8.494, 9.266, 6.748], [4.538, 7.1, 5.698], [6.724, 8.22, 5.177], [2.984, 0.996, 13.241], [0.101, 4.86, 14.89], [7.877, 6.436, 6.811], [0.592, 8.653, 8.742], [1.861, 3.923, 10.452], [10.077, 9.801, 9.225], [9.071, 0.421, 9.716], [10.348, 7.366, 11.187], [7.692, 8.596, 14.14], [7.638, 0.006, 8.986], [7.238, 7.481, 11.254], [3.545, 1.84, 10.837], [3.407, 5.007, 6.678], [8.854, 4.558, 8.606], [0.236, 5.865, 11.582], [5.357, 8.448, 6.115], [8.392, 4.811, 13.054], [4.016, 9.436, 6.457], [1.561, 0.055, 11.216], [8.147, 7.855, 5.966], [7.968, 3.675, 6.347], [6.979, 1.038, 6.639], [7.304, 10.127, 7.46], [1.498, 4.145, 14.514], [5.134, 5.749, 10.118], [8.338, 10.058, 13.823], [4.506, 4.257, 7.593], [0.11, 7.644, 7.578], [5.345, 5.358, 8.507], [7.062, 7.823, 12.822], [3.329, 9.028, 7.906], [9.567, 7.525, 5.198], [6.842, 2.643, 6.975], [7.973, 3.257, 10.982], [0.503, 0.28, 13.551], [4.07, 9.713, 11.668], [0.199, 10.19, 12.079], [4.42, 4.447, 10.808], [7.366, 1.049, 16.186], [6.57, 6.056, 10.806], [0.96, 4.422, 11.714], [0.073, 8.571, 12.252], [2.302, 0.438, 15.697], [10.075, 4.162, 22.644], [3.112, 9.908, 17.266], [8.818, 7.537, 14.611], [10.074, 10.852, 21.119], [4.824, 9.734, 20.831], [6.709, 5.874, 18.897], [6.448, 4.635, 17.244], [4.823, 7.012, 20.632], [4.824, 4.482, 20.822], [6.572, 4.163, 22.641], [4.857, 3.415, 16.959], [8.324, 9.738, 20.826], [4.807, 2.058, 18.468], [6.574, 5.601, 21.112], [10.076, 6.968, 22.584], [10.072, 1.719, 22.596], [6.566, 3.128, 18.764], [1.323, 9.732, 20.827], [10.189, 5.807, 19.01], [3.096, 5.908, 19.062], [1.323, 8.26, 22.216], [2.816, 0.702, 18.837], [4.747, 7.314, 18.523], [8.325, 4.487, 20.83], [1.756, 6.29, 16.958], [8.484, 3.536, 17.094], [2.87, 4.457, 15.29], [6.383, 9.758, 16.987], [4.832, 1.761, 20.635], [8.324, 7.015, 20.629], [3.071, 9.408, 22.646], [6.71, 0.58, 18.874], [8.86, 5.982, 17.006], [1.318, 8.916, 17.043], [3.02, 4.759, 17.273], [1.324, 3.013, 22.22], [8.729, 5.606, 14.866], [4.823, 8.262, 22.218], [10.067, 8.356, 18.823], [9.903, 3.161, 19.094], [10.076, 5.599, 21.112], [3.074, 6.966, 22.588], [1.328, 7.01, 20.63], [10.072, 9.41, 22.643], [3.074, 10.847, 21.118], [8.329, 7.352, 18.5], [6.573, 6.969, 22.587], [6.574, 9.411, 22.644], [8.325, 1.767, 20.635], [1.239, 2.257, 18.678], [1.326, 4.48, 20.826], [6.868, 5.061, 15.362], [3.075, 4.16, 22.643], [3.075, 5.598, 21.113], [8.323, 8.265, 22.214], [4.825, 3.015, 22.217], [3.076, 1.718, 22.587], [8.194, 2.009, 18.496], [1.32, 1.76, 20.638], [6.502, 8.373, 18.566], [4.785, 5.924, 17.079], [6.574, 10.853, 21.12], [10.099, 9.802, 17.287], [10.13, 0.682, 18.756], [4.794, 0.641, 17.073], [8.324, 3.014, 22.221], [3.086, 8.49, 18.853], [1.25, 2.546, 14.547], [6.578, 1.72, 22.595], [0.964, 3.796, 17.312], [3.034, 3.183, 18.687], [1.399, 7.346, 18.524], [9.934, 0.781, 15.906], [8.353, 8.944, 17.062], [8.553, 0.983, 14.849], [1.947, 4.527, 12.975], [9.87, 4.52, 17.785], [4.599, 8.629, 16.867], [6.478, 8.862, 15.152], [5.193, 2.729, 14.259], [4.454, 6.909, 14.436]]}, "run_times": ["melt and quench of 2 cells with the learned potential PET-MAD, 64 runs (153 atoms): 1,929 to 5,661 s each on 4 vCPUs (AMD EPYC, Intel Xeon).", "r²SCAN relaxation, 128 runs (153 atoms): 96 to 841 s each on 16 vCPUs (AMD EPYC, Intel Xeon).", "HSE06 single point, 4 runs (153 atoms): 446 to 728 s each on 16 vCPUs (AMD EPYC, Intel Xeon)."]}